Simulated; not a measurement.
{"formula": "EuMg2Sb2", "space_group": "P-3m1", "property": "relaxed structure and ground state", "method": {"name": "PBE0", "program": "our DFT code", "in_general": "The crystal is relaxed with density functional theory in our DFT code, a plane-wave PAW code, using PBE0, a hybrid functional with a quarter of exact exchange, with spin. DFT starts from a learned potential's guess (PET-MAD or PET-OMat) where that lies near the starting structure, and from the starting structure too where the guess goes far. A few collinear magnetic orders are tried wherever a moment survives, and the relaxation keeps the starting symmetry unless such an order lowers it. All this is at 0 K, for perfectly ordered crystals, without zero-point energy, spin–orbit coupling, a Hubbard U or long-range dispersion forces. Here r²SCAN relaxes each crystal first and searches its magnetic orders. PBE0 then relaxes it again on a coarser k-mesh, and its energy is corrected to the usual mesh by the change that r²SCAN shows between the two. In HSE06, where we tested it, that leaves an error of about 2 meV per atom in an insulator, and up to 20 in a metal. Where both functionals give a crystal no moments and a gap of over 0.15 eV, and r²SCAN shows that the coarser mesh displaces its structure, that is corrected in the same way.", "caveats": ["With divalent europium a hybrid's gap can depend on the code. In HSE06, on the same structures of 18 such crystals, VASP's gap was 6 to about 75% narrower than that of our DFT code, with a median of 13%. The difference was mostly about 0.2 eV, so it matters most in narrow gaps. Our DFT code is probably nearer to HSE06's own result, since its all-electron and PAW gaps agreed within 3% in three such crystals, though no independent code has confirmed that."]}, "notes": ["Eu's 4f electrons are in the valence. Functionals often place such levels poorly, and we haven't tested PBE0 on them."], "structure": {"cell": {"a": 4.707, "c": 7.779}, "sites": [["Eu", "1a", 0, 0, 0], ["Mg", "2d", "1/3", "2/3", 0.3714], ["Sb", "2d", "1/3", "2/3", 0.7452]], "relaxed_in": "PBE0", "starting_structure": "a measured one from the Crystallography Open Database", "before_relaxation": {"space_group": "P-3m1", "cell": {"a": 4.695, "c": 7.724}, "sites": [["Eu", "1a", 0, 0, 0], ["Mg", "2d", "1/3", "2/3", 0.3692], ["Sb", "2d", "1/3", "2/3", 0.7471]]}}, "values": {"volume_Å3_per_atom": 29.85, "density_g_per_cm3": 4.94, "formation_energy_eV_per_atom": -0.915, "band_gap_eV": 1.78, "least_direct_gap_eV": 2.51, "magnetic_order": "antiferromagnetic", "net_spin_moment_μB_per_formula_unit": 0.0, "largest_atomic_spin_moment_μB": 6.97}, "measured": ["Measured at an unlisted temperature: a = 4.695 Å and c = 7.724 Å (Zeitschrift für Naturforschung B 57, 1270, 2002; COD 7222675). The relaxed volume is 1.2% larger. In the measured cell, the relaxed fractional coordinates put every atom within 0.02 Å of its measured place."], "notes_on_the_results": {"notes": ["Relaxed EuMg₂Sb₂: space group P-3m1, 5 atoms in the primitive cell, 29.85 Å³ per atom, 4.94 g/cm³", "Neighbours: Eu has 6 Sb at 3.36 Å and 6 Mg at 3.97 Å. Mg has 4 Sb (3 at 2.86 and 1 at 2.91 Å), 3 Mg at 3.38 Å and 3 Eu at 3.97 Å. Sb has 4 Mg (3 at 2.86 and 1 at 2.91 Å) and 3 Eu at 3.36 Å.", "Formation energy: −0.915 eV per atom, from distorted bcc Eu (space group Cmme, antiferromagnetic in the lowest state that our search found in PBE0), hcp Mg (space group P6_3/mmc) and rhombohedral Sb (space group R-3m).", "Magnetism: undecided, since PBE0 can't rank its best parallel and opposed orders. The results here are for the one that is antiferromagnetic, with no net moment. Spins are parallel out to 4.71 Å, and opposed in all of the Eu–Eu pairs at 7.78 Å and in none at 8.15 Å. The spins form alternating (001) layers, 7.8 Å apart. The moments within atomic spheres, whose radii are about 0.4 of each atom's shortest bond and so grow with it, are Eu ±6.97 μB. r²SCAN searched the magnetic orders from four collinear starts, and its best with opposed spins was then relaxed in PBE0, as were parallel spins. In PBE0 it lies 0.8 meV per Eu below them, which is too little to rank them. The order that can't be ranked against this one has a net moment. In r²SCAN itself, the best order with opposed spins lies 0.8 meV per Eu below parallel spins. The parallel state has little or no gap there.", "r²SCAN had relaxed the crystal to 29.52 Å³ per atom.", "Band gap (PBE0): 1.78 eV, indirect. The least direct gap is 2.51 eV. That is in the zone of the magnetic cell, which is twice as large as the crystal's primitive cell and folds its bands. On this structure r²SCAN's gap is 0.22 eV, and its least direct gap is 0.33 eV."]}, "run_times": {"this_calculation": ["Our DFT code, r²SCAN single point, 10 runs (spin-polarised): from 5 s (5 atoms, 75 k-points) to 22 s (10 atoms, 144 k-points) on 4 vCPUs (AMD EPYC), summing to 2.2 min.", "Our DFT code, r²SCAN single point, 3 runs (10 atoms, spin-polarised): from 6 s (144 k-points, light settings) to 48 s (432 k-points) on 16 vCPUs, summing to 64 s.", "Our DFT code, r²SCAN relaxation (5 atoms, 144 k-points, spin-polarised, 5 steps): 11 s on 4 vCPUs (AMD EPYC).", "Our DFT code, r²SCAN relaxation (5 atoms, 288 k-points, spin-polarised, 3 steps): 7 s on 16 vCPUs (AMD EPYC).", "Our DFT code, PBE0 single point, 3 runs (spin-polarised): from 16 s (5 atoms, 72 k-points) to 28 s (10 atoms, 36 k-points) on 16 vCPUs, summing to 66 s.", "Our DFT code, PBEsol+U single point, 2 runs (spin-polarised): 5 s (10 atoms, 9 k-points) and 5 s (5 atoms, 18 k-points) on 4 vCPUs (AMD EPYC).", "Our DFT code, PBE0 single point, 2 runs (spin-polarised): 66 s (5 atoms, 72 k-points) and 75 s (10 atoms, 36 k-points) on 16 vCPUs (AMD EPYC).", "Our DFT code, PBE0 relaxation, 2 runs (spin-polarised, 4 steps): 58 s (5 atoms, 72 k-points) and 65 s (10 atoms, 36 k-points) on 16 vCPUs (AMD EPYC).", "Our DFT code, r²SCAN single point with band energies (10 atoms, 144 k-points, bands at 69 k-points, spin-polarised): 8 s on 16 vCPUs (AMD EPYC).", "Our DFT code, r²SCAN single point with band energies (10 atoms, 144 k-points, bands at 11 k-points, spin-polarised): 12 s on 4 vCPUs (AMD EPYC).", "Together these used 2.0 vCPU-hours."]}}